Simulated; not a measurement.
{"formula": "RbPaNpO6", "space_group": "Imma", "property": "Bader charges", "method": {"name": "r²SCAN, with Bader's analysis of the density", "program": "our DFT code", "known_error": "In our tests on over 100 crystals, our DFT code's and VASP's mean charges of an element differed by 0.01 e in the median, and by about 0.3 e at most, in perchlorates, where our DFT code's match a calculation with all the electrons."}, "notes": ["Sites are numbered by element in the order of the structure's list, and are given only where an element's atoms differ by 0.05 e or more.", "A Bader charge is not an oxidation state: in a salt it's usually smaller, and in an alloy it also counts how the atoms share the space.", "Our own script averages the atoms' charges, and gives any maximum of the density on a bond between two like atoms of a non-metal or metalloid to those atoms.", "The values leave out spin–orbit coupling.", "The remaining notes are on the crystal's structure and ground state.", "Few compounds of Pa have been made, so a missing competing phase is likelier than usual.", "A partly filled 5f shell has several states in r²SCAN, and a calculation can end in one that is up to 0.1 eV per atom above the lowest, with another gap and another ranking of the magnetic orders.", "The ground state's moments on neptunium are the spins alone, without the orbital moments that spin–orbit coupling brings. The real moments on neptunium, and their order, may be quite different, or they may vanish.", "r²SCAN puts the filled 5f levels of neptunium too high and the empty ones too low, so the real gap may be much wider than r²SCAN's, as it was by 1.5 to 2 eV in our tests of three dioxides.", "With spin–orbit coupling a gap in r²SCAN is usually too narrow, so it needn't be nearer the real one than the gap without.", "r²SCAN can choose the wrong magnetic order, or give one to a crystal that really has none."], "caution": "The crystal's structure or ground state is in some doubt; see the notes after the results.", "values": {"mean_charges_e": {"Rb": 0.94, "Pa": 3.0, "Np": 2.85, "O": -1.13}, "charges_of_unlike_sites_e": {"O1": -1.22, "O2": -1.07, "O3": -1.13}, "mean_basin_volumes_Å3": {"Rb": 33.3, "Pa": 15.9, "Np": 14.1, "O": 17.9}}, "structure": {"cell": {"a": 7.915, "b": 7.938, "c": 11.164}, "sites": [["Rb", "4e", 0, 0.25, 0.6219], ["Pa", "4c", 0.25, 0.25, 0.25], ["Np", "4a", 0, 0, 0], ["O", "4e", 0, 0.25, 0.3223], ["O", "4e", 0, 0.25, 0.9412], ["O", "16j", 0.184, 0.051, 0.123]], "relaxed_in": "r²SCAN", "starting_structure": "a calculated one from the Alexandria database"}, "ground_state": {"method": "r²SCAN", "program": "our DFT code", "energy_above_hull_meV_per_atom": 63, "magnetic_order": "antiferromagnetic"}, "notes_on_the_results": {"notes": ["The basins leave out 3% of the cell, where the density is under 0.001 electrons per bohr³.", "The remaining notes are on the crystal's structure and ground state.", "The ground state's band edges weren't searched for again with spin–orbit coupling, so its gap with that may be too wide."]}, "run_times": {"this_property": ["Our DFT code, r²SCAN single point with Bader charges (36 atoms, 64 k-points, spin-polarised): 48 s on 16 vCPUs (AMD EPYC)."]}}